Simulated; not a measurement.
{"formula": "BaNi2Cu", "space_group": "R-3m", "property": "orbital make-up of the electronic states", "method": {"name": "r²SCAN, with Löwdin's projections of the states", "program": "our DFT code", "known_error": "In our tests on 61 crystals, our DFT code and VASP agreed within 0.05 eV on a centre and 1 point on a share nine times in ten, but another choice of orbitals often changes a share by 10 to 60% of itself, and typically moves a centre by 0.1 eV, or by 0.3 for an early metal's d and 0.7 for a metal's p."}, "notes": ["Our DFT code projects the states on free atoms' orbitals, made orthogonal by Löwdin's method, and our own script averages over energy, so counts and shares are approximate.", "A shell's centre is the mean energy of the middle 80% of its filled states, over all its element's atoms, and its marks are the means around their 10% and 90% points. Its count includes its share of the bonds, so a formally empty shell has one too.", "Energies are from the Fermi level, and states are counted down to −12 eV, or −17 for Ba 5p. A shell may have gaps between its marks, so its centre is a mean and needn't be a level. Weight in a distant band can pull a mark far out, and the centre too.", "Densities of states are of both spins, and are converged to about 5%, except beside narrow peaks and in dips. Those at the Fermi level are averaged over about 0.1 eV, so beside a steep edge they take in its tail.", "The rest of the states lies in shells that aren't named, such as most elements' outer s, or in no orbital, as between the atoms. Most metals' empty p shells aren't projected on, so their neighbours' counts and shares take in part of that weight.", "The empty d shell of Ba is projected on for the shares, and not for the counts.", "The d shell of Ba is wide enough to take in part of the neighbours' states, so its weight at the Fermi level can be too high.", "These states are calculated without spin–orbit coupling, which would split Ba 5p."], "structure": {"cell": {"a": 4.156, "c": 15.872}, "sites": [["Ba", "3a", 0, 0, 0], ["Ni", "6c", 0, 0, 0.1783], ["Cu", "3b", 0, 0, 0.5]], "relaxed_in": "r²SCAN", "starting_structure": "a calculated one from the Alexandria database"}, "values": {"filled_shells": {"Ba 5p": {"electrons_per_atom": 6.0, "centre_eV": -13.82, "lower_mark_eV": -14.1, "upper_mark_eV": -13.5}, "Ni 3d": {"electrons_per_atom": 9.0, "centre_eV": -1.56, "lower_mark_eV": -3.1, "upper_mark_eV": -0.5}, "Cu 3d": {"electrons_per_atom": 9.8, "centre_eV": -2.98, "lower_mark_eV": -3.9, "upper_mark_eV": -1.5}}, "states_at_the_fermi_level_per_eV_per_atom": 0.63, "mean_states_per_eV_per_atom_in_ranges_from_the_fermi_level": {"−1.5 to 0 eV": 1.84, "−0.3 to 0 eV": 0.87, "0 to 0.3 eV": 0.52, "0 to 1.5 eV": 0.6}, "shares_at_the_fermi_level_percent": {"Ni 3d": 67, "Ba 5d": 9, "Cu 3d": 6, "the rest": 18}, "states_at_the_fermi_level_per_eV_per_atom_of_its_element": {"Ba 5d": 0.24, "Ni 3d": 0.84, "Cu 3d": 0.16}}, "ground_state": {"method": "r²SCAN", "program": "our DFT code", "energy_above_hull_meV_per_atom": 18, "magnetic_order": "none"}, "notes_on_the_results": {"notes": ["Within 1.5 eV of the Fermi level the density of states, per eV and atom and averaged over about 0.1 eV, is highest (3.34) at −1.25 eV. It stays above half of that from −1.93 to −0.58 eV, which reaches beyond those 1.5 eV. Within 1.5 eV of the Fermi level it is lowest (0.52) at +0.15 eV."]}, "run_times": {"this_property": ["Our DFT code, r²SCAN single point with density of states, 2 runs (4 atoms, 10×10×10 k-mesh, 19×19×19 k-mesh for the density of states): 12 s each on 16 vCPUs (AMD EPYC).", "Of these, the runs added for the analysis of the shells (methods run: r²SCAN) used 3.2 vCPU-minutes.", "Of these, the runs added for the analysis of the Fermi level (methods run: r²SCAN) used 3.2 vCPU-minutes.", "A calculation may also rest on runs that weren't added for it."]}}